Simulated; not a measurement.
{"formula": "AuSe2", "space_group": "P2_1/m", "property": "optical response and colour of a metal", "method": {"name": "r²SCAN", "program": "dft", "known_error": "In our tests on 21 metals, its reflectance near 633 nm missed the measured one by 4 percentage points in the median, but by 19 to 28 in copper, TiN and AuAl₂, and in an earlier test by 38 in VN."}, "notes": ["The spectrum is that of independent particles, without local fields or spin–orbit coupling. The free electrons' damping isn't calculated, but taken as 0.1 eV. The transitions between bands are smeared by 0.1 eV, and their lifetimes, which would smooth peaks and dips, are left out.", "A reflectance is a flat surface's at normal incidence, and the colour is that of its mirror reflection in daylight. They and ε are means over polarisations. The film is free-standing and has that mean ε, and the sunlight is AM1.5G. The sphere is far smaller than the wavelength, and a value for a range is a mean over photon energy. The dip is the lowest clear local minimum from 390 to 750 nm, and its place is only rough.", "r²SCAN puts the filled d bands of Au too high, so any transitions from them begin too low, in a true metal by some tenths of an eV."], "caution": "Some of these results are doubtful; see the notes after them.", "values": {"unscreened_plasma_energy_of_free_electrons_eV": null, "polarisation_of_plasmon_and_onset": "none, as they are those of the mean ε", "lowest_plasmon_eV": null, "interband_onset_eV": 0.63, "reflectance_percent": {"450 nm": 48, "550 nm": 50, "633 nm": 48, "650 nm": 47}, "permittivity_at_633_nm": {"ε1": 16, "ε2": 19}, "dip_in_reflectance": {"wavelength_nm": 740, "reflectance_percent": 43}, "interband_ε2": {"0.5 eV": 0.06, "0.75 eV": 3.2, "1 eV": 9.8, "1.25 eV": 17, "1.5 eV": 16, "2 eV": 20, "3 eV": 12, "5 eV": 7.7}, "colour_CIELAB": {"L*": 75, "a*": 0, "b*": 2, "C*": 2}, "sunlight_absorbed_by_an_opaque_piece_percent": 54, "daylight_through_a_10_nm_film_percent": 22, "width_of_hyperbolic_range_eV": 0.0, "absorption_of_a_small_sphere_in_water_um2_per_um3": {"400 to 700 nm": 13, "700 to 1350 nm": 3.1}, "mean_interband_ε2_from_800_to_2500_nm": 9.7}, "structure": {"cell": {"a": 4.458, "b": 7.817, "c": 8.273, "beta": 92.15}, "sites": [["Au", "2a", 0, 0, 0], ["Au", "2e", 0.409, 0.25, 0.6476], ["Se", "2e", 0.3335, 0.25, 0.9436], ["Se", "2e", 0.4149, 0.25, 0.3482], ["Se", "4f", 0.081, 0.0074, 0.3003]], "relaxed_in": "r²SCAN", "starting_structure": "a calculated one, made by putting other elements into a structure from the Materials Project or the Crystallography Open Database and relaxing it with the learned potential PET-OMat"}, "ground_state": {"method": "r²SCAN", "program": "dft", "energy_above_hull_meV_per_atom": 30, "magnetic_order": "none"}, "notes_on_the_results": {"notes": ["In this method it is a semimetal, whose few free carriers depend on how the Fermi level is smeared. Their plasma energy comes out about 0.7 eV, which is too rough to count as a value, and the plasmon gets none either.", "Up to 8 eV, the mean ε₂ of the transitions between bands has local peaks of 18 at 1.4 eV and 22 at 2.1 eV. It first reaches 1 at 0.63 eV.", "At 633 nm, depending on the polarisation, the reflectance runs from 46 to 50%, a contrast of 4 points.", "The absorption of a small sphere of it in water has no strong, clear peak between 0.5 and 5 eV, but rises to 54 μm² per μm³ by 5 eV. The sphere's plasmon needs ε₁ near −3.5 and a small ε₂.", "From 4.78 eV to 6.84 eV, ε₁ is negative for one polarisation and positive for another, and that is the widest of several such stretches. But to count as hyperbolic it has to be larger in size than ε₂ in both, and no such range is 0.05 eV wide. Within that stretch it comes nearest at 5.08 eV, where ε is −2.3 + 6.9i along b and 3.3 + 7.1i at 39° from c."]}, "run_times": {"this_property": ["r²SCAN single point with independent-particle optics (12 atoms, 224 k-points, 81 empty bands): 54 min on 16 vCPUs (AMD EPYC)."]}}